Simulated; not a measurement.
{"formula": "La2YTe4", "space_group": "Imma", "property": "optical response and colour of a metal", "method": {"name": "r²SCAN+rVV10", "program": "dft", "known_error": "In our tests on 21 metals, its reflectance near 633 nm missed the measured one by 4 percentage points in the median, but by 19 to 28 in copper, TiN and AuAl₂, and in an earlier test by 38 in VN."}, "notes": ["The spectrum is that of independent particles, without local fields or spin–orbit coupling. The free electrons' damping isn't calculated, but taken as 0.1 eV. The transitions between bands are smeared by 0.1 eV, and their lifetimes, which would smooth peaks and dips, are left out.", "A reflectance is a flat surface's at normal incidence, and the colour is that of its mirror reflection in daylight. They and ε are means over polarisations. The film is free-standing and has that mean ε, and the sunlight is AM1.5G. The sphere is far smaller than the wavelength, and a value for a range is a mean over photon energy.", "r²SCAN+rVV10 misplaces the f levels of La, so the transitions from or to them are unreliable.", "The lowest plasmon is taken as the first energy at which ε₁ rises through zero with an ε₂ under 2, or under 5 if that zero is sharp. The strongest peak of energy loss can lie far higher."], "structure": {"cell": {"a": 8.881, "b": 9.009, "c": 12.475}, "sites": [["La", "4a", 0, 0, 0], ["La", "4c", 0.25, 0.25, 0.25], ["Y", "4d", 0.25, 0.25, 0.75], ["Te", "8h", 0, 0.0103, 0.7395], ["Te", "8i", 0.2415, 0.25, 0.5051]], "relaxed_in": "r²SCAN+rVV10", "starting_structure": "a calculated one from the Alexandria database"}, "values": {"unscreened_plasma_energy_of_free_electrons_eV": 2.97, "least_unscreened_plasma_energy_over_polarisations_eV": 2.69, "polarisation_of_plasmon_and_onset": "along b", "lowest_plasmon_eV": 1.09, "interband_onset_eV": null, "width_of_clear_window_above_plasmon_eV": 0.65, "reflectance_percent": {"450 nm": 28, "550 nm": 30, "633 nm": 25, "650 nm": 24}, "permittivity_at_633_nm": {"ε1": 9.0, "ε2": 2.1}, "interband_ε2": {"0.5 eV": 0.72, "0.75 eV": 0.33, "1 eV": 0.37, "1.25 eV": 0.81, "1.5 eV": 1.1, "2 eV": 2.5, "3 eV": 5.3, "5 eV": 8.9}, "colour_CIELAB": {"L*": 61, "a*": -4, "b*": 1, "C*": 4}, "sunlight_absorbed_by_an_opaque_piece_percent": 70, "daylight_through_a_10_nm_film_percent": 56, "width_of_hyperbolic_range_eV": 0.07, "absorption_of_a_small_sphere_in_water_um2_per_um3": {"400 to 700 nm": 8.3, "700 to 1350 nm": 7.0}, "mean_interband_ε2_from_800_to_2500_nm": 0.62}, "ground_state": {"method": "r²SCAN+rVV10", "program": "dft", "energy_above_hull_meV_per_atom": 51, "magnetic_order": "none"}, "notes_on_the_results": {"notes": ["The free electrons' plasma energy is 2.97 eV (3.1 along a, 3.1 along b and 2.7 along c). The plasmon is given for light polarised along b, where the crystal conducts best. With the transitions between bands, the lowest plasmon lies at 1.09 eV, where that polarisation's ε₁ rises through zero and ε₂, with the free electrons' part, is 1.1. By axis, the lowest plasmons are: 1.08 eV along a, 1.09 eV along b and 0.88 eV along c.", "Up to 8 eV, the mean ε₂ of the transitions between bands has local peaks of 8.5 at 4.0 eV and 9.2 at 5.2 eV. For light polarised along b, the ε₂ of the transitions between bands is already over 1 at 0.3 eV, the lowest energy that is looked at, so no onset is given. But it falls under 1 higher up. Counting only energies below 5 eV, it stays there longest from 0.50 eV, and that stretch ends at 1.74 eV. It stays under 1 from the plasmon up to 1.74 eV, which is a clear window of 0.65 eV.", "At 633 nm, depending on the polarisation, it reflects 22% along a, 23% along b and 31% along c, a contrast of 10 points by the unrounded values.", "Between 0.5 and 5 eV, a small sphere of it in water absorbs with its most prominent peak at 0.92 eV, where its cross-section for each volume is 46 μm² per μm³ and ε is −3.4 + 1.4i for the polarisation that absorbs most. The sphere's plasmon needs ε₁ near −3.5 and a small ε₂.", "From 0.95 eV to 1.02 eV the crystal is hyperbolic: ε₁ is negative for one polarisation and positive for another, and in both larger in size than ε₂. The loss matters least at 0.98 eV, where ε is −1.9 + 1.2i along a, −2.2 + 1.3i along b and 2.1 + 1.3i along c. Its lower end is set by the positive ε₁, and just beyond it ε is 1.3 + 1.3i along c. Its upper end is set by the negative ε₁, and just beyond it ε is −1.1 + 1.2i along b."]}, "run_times": {"this_property": ["r²SCAN+rVV10 single point with independent-particle optics (14 atoms, 5×5×5 k-mesh, 289 bands, k·p interpolation between the k-points): 56 s on 16 vCPUs (AMD EPYC)."]}}